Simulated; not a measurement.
{"title": "Co-reactant's ligand exchange, on α-cristobalite SiO₂(101) with 4.9 single silanols per nm²: first HfCl₄ binds at O–H and loses Cl as HCl; and in this step AcOH replaces the grafted group's Cl with OAc, releasing HCl", "sort": "co-reactant's ligand exchange", "process": "Steps of this sort occur in a co-reactant's half-cycle of atomic layer deposition. These molecules and this surface are one of many combinations that were calculated for comparison, and need not be a working process.", "equation": "O–HfCl₃* + AcOH → O–HfCl₂(OAc)* + HCl", "notation": "A star marks what is bound to the surface. The atoms before a grafted atom count the surface's hydrogens that its ligands have taken, and it may be bonded to more.", "surface": "α-cristobalite SiO₂(101) with 4.9 single silanols per nm², carrying the product of O–H* + HfCl₄ → O–HfCl₃* + HCl. Its Hf atom is bonded to one O and one OH of the face's own", "molecules": ["HfCl₄, hafnium tetrachloride", "AcOH, acetic acid", "HCl, hydrogen chloride"], "series": [{"series": "on α-cristobalite SiO₂(101) with 4.9 single silanols per nm²: first MCl₄ binds at O–H and loses Cl as HCl; and in this step AcOH replaces the grafted group's Cl with OAc, releasing HCl", "what_changes": "the central atom M", "here": "Hf"}, {"series": "on α-cristobalite SiO₂(101) with 4.9 single silanols per nm²: first HfL₄ binds at O–H and loses L as HL; and in this step AcOH replaces the grafted group's L with OAc, releasing HL", "what_changes": "the ligand L", "here": "Cl"}, {"series": "on α-cristobalite SiO₂(101) with 4.9 single silanols per nm²: first HfCl₄ binds at O–H and loses Cl as HCl; and in this step HY replaces the grafted group's Cl with Y, releasing HCl", "what_changes": "the molecule HY", "here": "AcOH"}], "method": {"slab": "The slab was cut from the bulk crystal, with two sheets of tetrahedra. Its lowest layers are held at the bulk's places, and their cut bonds are capped with H. Its top was annealed with the learned potential PET-MAD-S 1.6, and r²SCAN+rVV10 then chose among several forms. The cell has r²SCAN+rVV10's own lattice constants. For this record DFT relaxed all but the 40 held atoms of the slab's 115 (HfSi₃₂H₁₅O₆₄Cl₃), in a periodic cell of 12.86 by 12.86 Å at 99° (1.63 nm²) that is 27.5 Å high.", "dft": "Plane-wave PAW DFT in our DFT code, with a cutoff of 540 eV (around which the plane waves fade out), the Γ point alone, Gaussian smearing of 0.01 eV and a dipole correction. Each gas is one molecule in a box, at the same cutoff. Structures were converged on r²SCAN+rVV10's own forces, to 0.03 eV/Å unless a doubt says otherwise, by our optimiser, in which a learned potential only chooses the next point. Each energy is then a single point with a search for lower electronic states, magnetic ones included. The values in HSE06-D3(BJ), rev-vdW-DF2, RPBE and ωB97M-V are such single points on r²SCAN+rVV10's structures, and not those methods' own minima or saddles. RPBE has no dispersion term, so can put a state that dispersion binds, as it does a large adsorbed molecule, far too high.", "search": "Paths were searched with the potential PET-MAD (PET-MAD-S 1.6, learned from r²SCAN without spin), with D3(BJ) added. From 6 choices of reacting atoms it relaxed 336 poses with the bonds half made, tried to climb from 49 of them to saddles, and drove the bonds from 30 other starts, and found 31 paths, repeats included. The choices were of these sorts: at the grafted Hf, with the molecule's hydrogen going straight to the Cl; at the grafted Hf, with the acid's other oxygen binding. A second learned potential made 180 further searches for saddles and relaxed 200 poses of the adsorbed gas. 10 of the lowest paths were then tried in DFT. A path, or another reaction altogether, may exist.", "zero_point_terms": "They are harmonic, from the vibrations of 15 atoms at and around the reacting bonds, with all the others held. Each is for r²SCAN+rVV10's own states, and needn't suit a method whose value is between others.", "warnings": "The optimiser's points go through the program's interface for dynamics, which can warn of a trajectory's energy whenever the search jumps to an unrelated structure. A real change of electronic state at a given structure shows against its single point, and is then listed as a doubt."}, "known_errors": ["This sort of step missed our check against measurements. Against 4 measured apparent activation energies, of silanes with silica's OH and of water with Al–CH₃, with zero-point terms added, r²SCAN+rVV10 was off by 0.27 eV on average (31% of their mean size), and too low in 2. On the same structures the error was 0.26 eV (30%) in HSE06-D3(BJ), 0.28 eV (33%) in rev-vdW-DF2, 0.48 eV (56%) in RPBE. Of 5 differences over 0.3 eV between those cases, r²SCAN+rVV10 had the right sign in 3, and was off by 0.45 eV (55%) on average. One reference was measured in supercritical CO₂, and one is our slope through two measured rates. No barrier of a metal precursor, or on a nitride, was checked. As a rough test of energies, one molecule's ligand exchanges in r²SCAN+rVV10 released this share of a whole cycle's measured heat, which includes the film's condensation: 72% for Al₂O₃.", "In 97 random steps of this kind, searched with one potential, a second search with twice the tries found a path more than 0.1 eV lower, or one with no barrier, in 16, where barriers averaged 0.9 eV. Three slower ones hadn't ended, and neither search can find a mechanism that wasn't among its routes.", "On our structures, mostly of non-metals, VASP's single points repeated 133 of r²SCAN+rVV10's barriers to 0.008 eV on average (1% of their mean size), and 159 reaction energies to 0.012 eV (1%). A finer k-mesh moved such values by under 0.01 eV on average (under 1%), and by 0.17 eV at most.", "Energies are electronic ones, extrapolated to no smearing, with no zero-point, thermal or entropy terms and no spin–orbit coupling. They hold for this slab and coverage, and the slab's size wasn't varied for this case."], "reacting_bonds": {"where_the_product's_search_began": "at the grafted Hf, with the acid's other oxygen binding", "bonds_to_form": ["H123–Cl115", "Hf112–O118"], "bonds_to_break": ["O119–H123"], "bonds_free_to_break_or_stay": ["Hf112–Cl115"]}, "outcome": "No path for this step was found, so the barrier is unknown. One search ended thus: “The search hadn't ended after 540 DFT calculations.” The product is the lowest that a separate search with the potential found, relaxed by DFT.", "values": [{"quantity": "barrier", "definition": "No path was found.", "eV": null}, {"quantity": "adsorption energy", "definition": "The energy of the adsorbed complex less that of the reactants apart. It's negative where the gas binds, before it reacts. Only places near the reacting sites were searched.", "eV": {"r²SCAN+rVV10": -1.32, "HSE06-D3(BJ)": -1.24, "rev-vdW-DF2": -1.17, "RPBE": -0.41, "ωB97M-V": -1.31}, "agreement": "The slab's 4 methods with dispersion agree on the sign, and span 0.15 eV, or 11% of r²SCAN+rVV10's value. RPBE, without dispersion, has the same sign as r²SCAN+rVV10.", "zero_point_term_to_add_eV": {"r²SCAN+rVV10": 0.04}}, {"quantity": "reaction energy", "definition": "The energy of the products apart less that of the reactants apart. It's negative where the step releases energy.", "eV": {"r²SCAN+rVV10": -0.36, "HSE06-D3(BJ)": -0.27, "rev-vdW-DF2": -0.31, "RPBE": -0.04, "ωB97M-V": -0.4}, "agreement": "The slab's 4 methods with dispersion agree on the sign, and span 0.13 eV, or 36% of r²SCAN+rVV10's value. RPBE, without dispersion, has the same sign as r²SCAN+rVV10.", "zero_point_term_to_add_eV": {"r²SCAN+rVV10": -0.13}}], "states": {"about": "All of these are r²SCAN+rVV10's, unless a key names another method. An atom's number is its place in the cell, and a bonded neighbour is any atom within about 1.3 times the sum of the covalent radii, which at a saddle can be a mere contact. Energies count from the surface before the step, with any arriving gas far away. Stiff vibrations are the harmonic ones above 1300 cm⁻¹, of the atoms around the reacting bonds alone. A slab's gap and edges are those of the whole thin slab at its k-points, surface states and underside included, so they aren't the material's own. Where a molecule has no bound empty level, its LUMO is a state of its box. The dipole is the whole cell's, and is positive where its positive end is on top.", "in_order": [{"state": "the surface before the step", "is": "a minimum", "lengths_Å": {"Hf112–Cl115": 2.38}, "stiff_vibrations_per_cm": [3567], "bonded_neighbours_Å": {"Hf112": "O98 1.92, O104 2.35, Cl113 2.33, Cl114 2.36, Cl115 2.38", "Cl115": "Hf112 2.38"}, "bader_charges_e": {"Hf112": 2.54, "Cl115": -0.65}, "gap_eV": {"r²SCAN+rVV10": 5.37, "HSE06-D3(BJ)": 6.35}, "band_edges_from_the_vacuum_eV": {"r²SCAN+rVV10": {"highest_filled": -8.23, "lowest_empty": -2.86}, "HSE06-D3(BJ)": {"highest_filled": -8.85, "lowest_empty": -2.5}}, "dipole_e_Å": -0.46}, {"state": "the arriving gas", "is": "a molecule of C₂H₄O₂", "lengths_Å": {"O119–H123": 0.97}, "bonded_neighbours_Å": {"O118": "C117 1.20", "O119": "H123 0.97, C117 1.36", "H123": "O119 0.97"}, "bader_charges_e": {"O118": -1.23, "O119": -1.15, "H123": 0.59}, "homo_lumo_gap_eV": {"r²SCAN+rVV10": 6.05, "HSE06-D3(BJ)": 7.23}}, {"state": "the adsorbed complex", "is": "a minimum off the path, the lowest that was found with the gas whole, which may lie at another site", "energy_eV": -1.32, "lengths_Å": {"O119–H123": 1.0, "O118–Hf112": 2.16, "H123–O97": 1.64}, "bonded_neighbours_Å": {"O97": "H101 0.97, Si73 1.64", "Hf112": "O98 1.97, O118 2.16, O104 2.41, Cl113 2.35, Cl115 2.41, Cl114 2.44", "O118": "C117 1.25, Hf112 2.16", "O119": "H123 1.00, C117 1.30", "H123": "O119 1.00"}, "bader_charges_e": {"O97": -1.46, "Hf112": 2.62, "O118": -1.3, "O119": -1.2, "H123": 0.66, "sum over the atoms from the gas": 0.04}, "gap_eV": {"r²SCAN+rVV10": 5.12, "HSE06-D3(BJ)": 6.16}, "dipole_e_Å": -0.53}, {"state": "the surface after the step", "is": "a minimum", "lengths_Å": {"Hf112–O118": 2.25}, "bonded_neighbours_Å": {"Hf112": "O98 1.94, O119 2.16, O118 2.25, O104 2.37, Cl113 2.33, Cl114 2.38, C117 2.59", "O118": "C117 1.26, Hf112 2.25", "O119": "C117 1.30, Hf112 2.16"}, "bader_charges_e": {"Hf112": 2.63, "O118": -1.25, "O119": -1.27}, "gap_eV": {"r²SCAN+rVV10": 5.49, "HSE06-D3(BJ)": 6.52}, "band_edges_from_the_vacuum_eV": {"r²SCAN+rVV10": {"highest_filled": -8.19, "lowest_empty": -2.7}, "HSE06-D3(BJ)": {"highest_filled": -8.83, "lowest_empty": -2.31}}, "dipole_e_Å": -0.24, "other_bonds_since_the_reactants": "Hf112–O119 formed"}, {"state": "the leaving gas", "is": "a molecule of HCl", "lengths_Å": {"H123–Cl115": 1.28}, "stiff_vibrations_per_cm": [2972], "bonded_neighbours_Å": {"Cl115": "H123 1.28", "H123": "Cl115 1.28"}, "bader_charges_e": {"Cl115": -0.29, "H123": 0.29}, "homo_lumo_gap_eV": {"r²SCAN+rVV10": 7.77, "HSE06-D3(BJ)": 8.29}}]}, "structures": {"about": "Positions in Å of the reacting groups and the atoms that hold them, with the vacuum along +z. The slab is periodic in its plane, so two bonded atoms may be printed a cell apart. The minima and saddles are r²SCAN+rVV10's.", "the surface before the step": "O98 1.65 11.21 13.82; O104 4.67 11.38 14.10; Hf112 2.71 11.56 15.38; Cl113 0.97 11.87 16.89; Cl114 3.60 9.60 16.33; Cl115 3.59 13.76 15.63", "the surface after the step": "O98 1.66 11.19 13.86; O104 4.67 11.48 14.13; Hf112 2.71 11.49 15.46; Cl113 0.98 11.85 16.98; Cl114 3.47 9.33 16.14; C116 4.72 14.90 16.39; C117 4.00 13.63 16.12; O118 4.24 12.55 16.72; O119 3.10 13.59 15.19; H120 4.00 15.71 16.49; H121 5.34 15.13 15.52; H122 5.34 14.81 17.27"}, "run_times": ["search for the lowest product with the learned potential PET-MAD and D3(BJ), 2 runs (117 to 123 atoms): 749 to 803 s each on 16 vCPUs (AMD EPYC).", "first guesses at the step's saddles with the learned potential PET-MAD and D3(BJ), 3 runs (117 to 123 atoms): 359 to 581 s each on 16 vCPUs (AMD EPYC).", "relaxations with a learned potential, and not DFT, 4 runs (115 to 123 atoms): 39 to 52 s each on one shared H100.", "checks of the proposed structures with the learned potential PET-MAD and D3(BJ), 4 runs (117 to 123 atoms): 31 to 380 s each on 8 vCPUs (AMD EPYC, Intel Xeon).", "r²SCAN+rVV10 relaxation in our DFT code, with the learned potential PET-MAD choosing the steps, 19 runs (112 to 123 atoms): 25 to 165 s each on 16 vCPUs (AMD EPYC, Intel Xeon).", "r²SCAN+rVV10 single point in our DFT code, with a search for lower electronic states, 19 runs (112 to 123 atoms): 40 to 297 s each on 16 vCPUs (AMD EPYC, AMD EPYC 9755, Intel Xeon, Intel Xeon 6975P-C).", "r²SCAN+rVV10 relaxation of a molecule in our DFT code, with the learned potential PET-MAD choosing the steps, 3 runs (2 to 8 atoms): 17 to 25 s each on 8 vCPUs (AMD EPYC, Intel Xeon).", "r²SCAN+rVV10 single point of a molecule in our DFT code, with a search for lower electronic states, 3 runs (2 to 8 atoms): 14 to 31 s each on 8 vCPUs (AMD EPYC).", "search for the step's paths with the learned potential PET-MAD and D3(BJ), 2 runs (123 atoms): 4,543 to 7,551 s each on 16 vCPUs (AMD EPYC).", "searches for saddles and their ends with a learned potential, and not DFT, 6 runs (123 atoms): 14 to 204 s each on one shared H100.", "turning groups about their bonds, with no energies, 2 runs: 2 to 3 s each on 4 vCPUs (AMD EPYC).", "r²SCAN+rVV10 search for saddles and their ends in our DFT code, with the learned potential PET-MAD choosing the steps, 2 runs (123 atoms): 16,340 to 17,469 s each on 16 vCPUs (AMD EPYC 9755, Intel Xeon).", "rev-vdW-DF2 single point of a molecule in our DFT code, with a search for lower electronic states, 2 runs (2 to 8 atoms): 19 to 22 s each on 8 vCPUs (AMD EPYC, Intel Xeon).", "RPBE single point of a molecule in our DFT code, with a search for lower electronic states, 2 runs (2 to 8 atoms): 6 to 10 s each on 8 vCPUs (AMD EPYC).", "HSE06-D3(BJ) single point of a molecule in our DFT code, with a search for lower electronic states, 2 runs (2 to 8 atoms): 23 to 26 s each on 8 vCPUs (AMD EPYC, Intel Xeon).", "ωB97M-V single point of a molecule in our DFT code, with a search for lower electronic states, 2 runs (2 to 8 atoms): 29 to 116 s each on 8 vCPUs (AMD EPYC, Intel Xeon).", "rev-vdW-DF2 single point in our DFT code, with a search for lower electronic states, 4 runs (115 to 123 atoms): 46 to 139 s each on 16 vCPUs (AMD EPYC, Intel Xeon).", "RPBE single point in our DFT code, with a search for lower electronic states, 4 runs (115 to 123 atoms): 41 to 101 s each on 16 vCPUs (Intel Xeon).", "HSE06-D3(BJ) single point in our DFT code, with a search for lower electronic states (115 atoms): 17 s on one H200.", "ωB97M-V single point in our DFT code, with a search for lower electronic states (115 atoms): 38 s on one H200.", "HSE06-D3(BJ) single point in our DFT code, with a search for lower electronic states, 2 runs (121 to 123 atoms): 337 to 720 s each on 16 vCPUs (AMD EPYC, Intel Xeon).", "a run of our DFT code that needed more memory, 2 runs (121 to 123 atoms): 421 to 745 s each on 16 vCPUs (AMD EPYC, Intel Xeon).", "ωB97M-V single point in our DFT code, with a search for lower electronic states, 2 runs (121 to 123 atoms): 1,238 to 1,611 s each on 32 vCPUs (AMD EPYC 9755, Intel Xeon).", "r²SCAN+rVV10 force constants by finite differences in our DFT code, 4 runs (115 to 123 atoms): 521 to 6,610 s each on 16 vCPUs (AMD EPYC, Intel Xeon).", "r²SCAN+rVV10 force constants by finite differences in our DFT code, 2 runs (2 to 8 atoms): 46 to 296 s each on 8 vCPUs (Intel Xeon).", "HSE06-D3(BJ) single point in our DFT code, with a search for lower electronic states (123 atoms): 16 s on one H100.", "ωB97M-V single point in our DFT code, with a search for lower electronic states (123 atoms): 45 s on one H100."]}